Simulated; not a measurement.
{"formula": "PbBr2", "space_group": "Pnma", "property": "Raman spectrum", "method": {"name": "harmonic modes at Γ, from force constants by displacements in r²SCAN+rVV10, and Born charges and Raman tensors by perturbation theory in r²SCAN, with Placzek's formula for a powder's areas at 532 nm and 300 K, off resonance", "program": "The DFT code, with our own scripts for the modes, their symmetries and their areas", "known_error": "In our tests on 40 insulators, half of 110 measured Raman lines were met within 1.4%, and nine in ten within 7%; the line of largest area was the one that is measured strongest in 8 of 10 crystals (whose spectra we took from memory), and no efficiency was set against a measured one."}, "notes": ["Strongest means of largest area. Widths aren't calculated, and a narrow line may stand taller.", "Only a few kinds of bond are examined in naming a mode's motion, so it may also stretch others.", "The vibrations are calculated without spin–orbit coupling, which can shift them with such heavy atoms.", "The remaining notes are on the crystal's structure and ground state.", "Without spin–orbit coupling, the gap in r²SCAN+rVV10 of a halide of Tl or Pb is typically about 10% too narrow.", "With spin–orbit coupling a gap in r²SCAN+rVV10 is usually too narrow, so it needn't be nearer the real one than the gap without."], "values": {"lines_allowed_by_symmetry": 18, "strongest_line_cm-1": 111, "strongest_line_percent_of_area": 35, "strongest_line_efficiency_1e-9_per_cm_per_sr": 990, "total_efficiency_1e-9_per_cm_per_sr": 2900, "lines": [{"frequency_cm-1": 27, "symmetry": "B1g", "area_percent_of_strongest": null, "kinetic_energy_and_motion": "Pb 97%"}, {"frequency_cm-1": 33, "symmetry": "B3g", "area_percent_of_strongest": null, "kinetic_energy_and_motion": "Pb 96%"}, {"frequency_cm-1": 39, "symmetry": "Ag", "area_percent_of_strongest": null, "kinetic_energy_and_motion": "Pb 86%"}, {"frequency_cm-1": 57, "symmetry": "Ag", "area_percent_of_strongest": 42, "kinetic_energy_and_motion": "Pb 85%"}, {"frequency_cm-1": 63, "symmetry": "B2g", "area_percent_of_strongest": "<1", "kinetic_energy_and_motion": "Pb 80%, Br 20%"}, {"frequency_cm-1": 75, "symmetry": "B2g", "area_percent_of_strongest": 6, "kinetic_energy_and_motion": "Pb 58%, Br 42%"}, {"frequency_cm-1": 76, "symmetry": "Ag", "area_percent_of_strongest": 12, "kinetic_energy_and_motion": "Br 82%, Pb 18%; stretches Pb–Br"}, {"frequency_cm-1": 86, "symmetry": "B2g", "area_percent_of_strongest": 1, "kinetic_energy_and_motion": "Br 60%, Pb 40%; stretches Pb–Br"}, {"frequency_cm-1": 91, "symmetry": "B1g", "area_percent_of_strongest": 17, "kinetic_energy_and_motion": "Br 100%"}, {"frequency_cm-1": 92, "symmetry": "B3g", "area_percent_of_strongest": 24, "kinetic_energy_and_motion": "Br 99%"}, {"frequency_cm-1": 102, "symmetry": "Ag", "area_percent_of_strongest": 28, "kinetic_energy_and_motion": "Br 97%"}, {"frequency_cm-1": 109, "symmetry": "B2g", "area_percent_of_strongest": "<1", "kinetic_energy_and_motion": "Br 91%; stretches Pb–Br"}, {"frequency_cm-1": 111, "symmetry": "Ag", "area_percent_of_strongest": 100, "kinetic_energy_and_motion": "Br 96%; stretches Pb–Br"}, {"frequency_cm-1": 120, "symmetry": "B2g", "area_percent_of_strongest": "<1", "kinetic_energy_and_motion": "Br 95%"}, {"frequency_cm-1": 122, "symmetry": "B1g", "area_percent_of_strongest": "<1", "kinetic_energy_and_motion": "Br 97%; stretches Pb–Br"}, {"frequency_cm-1": 124, "symmetry": "B3g", "area_percent_of_strongest": 5, "kinetic_energy_and_motion": "Br 97%"}, {"frequency_cm-1": 124, "symmetry": "Ag", "area_percent_of_strongest": 52, "kinetic_energy_and_motion": "Br 97%"}, {"frequency_cm-1": 127, "symmetry": "B2g", "area_percent_of_strongest": 1, "kinetic_energy_and_motion": "Br 91%"}], "optical_modes_by_where_symmetry_allows_them": {"Raman": "6Ag + 3B1g + 6B2g + 3B3g", "infrared": "5B1u + 2B2u + 5B3u", "neither Raman nor infrared": "3Au"}, "mean_electronic_permittivity": 5.56}, "structure": {"cell": {"a": 8.004, "b": 4.725, "c": 9.58}, "sites": [["Pb", "4c", 0.2344, 0.25, 0.0895], ["Br", "4c", 0.0172, 0.25, 0.8384], ["Br", "4c", 0.1419, 0.25, 0.4206]], "relaxed_in": "r²SCAN+rVV10", "starting_structure": "a measured one from the Crystallography Open Database"}, "ground_state": {"method": "r²SCAN+rVV10", "program": "dft", "energy_above_hull_meV_per_atom": 0, "magnetic_order": "none"}, "notes_on_the_results": {"notes": ["Its lines under 50 cm⁻¹ aren't counted among the strongest, in the shares or in the efficiencies. They lie close to the laser's own line, and their areas go nearly as the inverse square of an unsure frequency. As calculated, and in percent of the strongest line above 50 cm⁻¹, those areas are 21 at 27, 2 at 33 and 82 at 39 cm⁻¹.", "In the vibration at 111 cm⁻¹, with the largest move of an atom taken as 0.1 Å, the first-order changes of length include −0.05 to +0.12 Å for Pb–Br (2.97 to 3.26 Å long, and changing most at 3.26).", "For the three strongest lines above 50 cm⁻¹, the sites with at least 15% of the kinetic energy are: Br2 (65%) and Br1 (31%) in the Ag line at 111 cm⁻¹; Br1 (62%) and Br2 (35%) in the Ag line at 124 cm⁻¹; Pb (85%) in the Ag line at 57 cm⁻¹. An element's sites are numbered in the structure's order.", "A separate calculation of its harmonic spectrum, by frozen waves, found no imaginary mode at its own wavevectors."]}, "run_times": {"this_property": ["r²SCAN+rVV10 finite-difference Γ-point phonons with their ground state (12 atoms, 45 k-points): 42 s on 16 vCPUs (AMD EPYC).", "r²SCAN DFPT permittivity and Born charges with their ground state (12 atoms, 45 k-points, further k-points of its own for the field's response): 15 s on 16 vCPUs (AMD EPYC).", "r²SCAN DFPT Raman tensors and χ⁽²⁾ with their ground state (12 atoms, 16 k-points, 72-point k-mesh for the density and further k-points of its own for the field's response): 1.8 min on 16 vCPUs (Intel Xeon).", "Together these used 44 vCPU-minutes."]}}